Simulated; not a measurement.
{"formula": "GeO", "space_group": "Imm2", "property": "dielectric response", "method": {"name": "r²SCAN perturbation theory for the field, and r²SCAN+rVV10 finite displacements for the vibrations, at 0 K", "program": "dft", "known_error": "In our tests against measurements, in r²SCAN, electronic permittivities of main-group and closed-shell compounds were typically 4% too high (65 crystals), and static ones under 20 were 4% off (85, mostly measured at room temperature)."}, "notes": ["The indices and the reflectance, at normal incidence, hold well below the gap and above the vibrations, and the polarisability is by Clausius and Mossotti's relation. A single permittivity is a mean over directions, and the single index and the reflectance follow from the mean electronic permittivity. The principal indices are listed lowest first, and the birefringence is their spread.", "Tensors have x along a and y in the plane of a and b, and a Born tensor is that of the atom at its site's listed position, with a row for each direction of the field.", "The listed frequencies are harmonic, at Γ and transverse, with each degenerate set given once. Stability away from Γ wasn't calculated.", "The remaining notes are on the crystal's structure and ground state.", "The gap in r²SCAN+rVV10 is typically 20 to 30% too narrow, by our tests."], "caution": "Some of these results are doubtful; see the notes after them.", "structure": {"cell": {"a": 2.956, "b": 12.973, "c": 4.137}, "sites": [["Ge", "4d", 0, 0.1606, 0], ["O", "4d", 0, 0.2887, 0.244]], "relaxed_in": "r²SCAN+rVV10", "starting_structure": "a calculated one from the Alexandria database"}, "values": {"static_permittivity": 7.11, "electronic_permittivity": 3.91, "ionic_permittivity": 3.2, "refractive_index": 1.98, "principal_refractive_indices": [1.772, 1.897, 2.236], "birefringence": 0.463, "reflectance_below_the_gap": 0.108, "electronic_polarisability_Å3_per_formula_unit": 4.66, "static_permittivity_tensor": [[10.2, 0, 0], [0, 3.79, 0], [0, 0, 7.32]], "electronic_permittivity_tensor": [[5.0, 0, 0], [0, 3.14, 0], [0, 0, 3.6]], "born_charges_e": [{"site": "Ge", "mean": 2.12, "tensor": [[2.73, 0, 0], [0, 1.46, -0.17], [0, 0.42, 2.19]]}, {"site": "O", "mean": -2.12, "tensor": [[-2.73, 0, 0], [0, -1.46, -0.71], [0, -1.6, -2.19]]}], "infrared_active_frequencies_cm-1": [191, 211, 275, 368, 411, 525, 643], "permittivity_that_each_adds": [0.46, 0.0, 0.07, 1.74, 0.04, 0.71, 0.18], "other_optical_frequencies_cm-1": [130, 436], "highest_polar_longitudinal_frequency_cm-1": 697}, "measured": ["Measured on GeO (amorphous): refractive index 1.78."], "ground_state": {"method": "r²SCAN+rVV10", "program": "dft", "energy_above_hull_meV_per_atom": 265, "magnetic_order": "none"}, "notes_on_the_results": {"notes": ["Light that passes straight through the layers has indices of 1.897 and 2.236, which differ by 0.338.", "For a field straight across the layers the static permittivity is 3.79. Of the 3.20 that the ions add to the mean permittivity, 1.74 comes from the vibration at 368 cm⁻¹ (kinetic energy 82% O and 18% Ge), 0.71 from that at 525 cm⁻¹ (87% O and 13% Ge) and 0.46 from that at 191 cm⁻¹ (69% O and 31% Ge). The polar vibrations' mean frequency, weighted by what each adds and taken over inverse squares, is 328 cm⁻¹.", "The lowest optical vibration's kinetic energy is 96% Ge, and the highest one's 89% O and 11% Ge.", "In this method a strain lowers the structure's energy, so it is mechanically unstable, and these values are for it undistorted.", "The remaining notes are on the crystal's structure and ground state.", "Another structure of this formula, one built by analogy with a form of PbO, in space group Pca2_1, lies 95 meV per atom below the crystal."]}, "run_times": {"this_property": ["r²SCAN+rVV10 finite-difference Γ-point phonons with their ground state (4 atoms, 240 k-points): 1.8 min on 16 vCPUs (Intel Xeon).", "r²SCAN DFPT permittivity and Born charges with their ground state (4 atoms, 240 k-points, 480-point k-mesh for the field's response in a reduced basis, 672-point k-mesh for the sum of the electric susceptibility): 3.3 min on 4 vCPUs (Intel Xeon).", "Together these used 42 vCPU-minutes."]}}